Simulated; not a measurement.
{"formula": "CsYTe3O8", "space_group": "R-3", "property": "the gap and the moments in HISS, a hybrid with two range separations", "method": {"name": "a middle-range hybrid, starting from the crystal as relaxed in r²SCAN", "program": "dft", "run_in": "HISS", "in_general": "HISS has exact exchange only at middle range (Lucero et al., 2012). Spin–orbit coupling and zero-point motion are left out. Allowing for those, in our tests it usually beat HSE06 in main-group semiconductors above 1.5 eV (tetrahedral ones mostly within 0.3), copper and silver halides, and wide-gap ionic crystals, though there it stays too narrow. Narrower gaps were too wide, and transition-metal oxides' by up to 3 eV. The DFT code gives the levels and the moments, and our own scripts find the band edges among them.", "caveats": ["The authors of HISS fitted its three parameters partly to the band gaps of a small set of solids, and this crystal may have been among them."]}, "notes": ["The DFT code calculated the crystal as relaxed in r²SCAN, with no atom moved, in HISS, which has exact exchange only at middle range, on PBE: at most 36%, where two electrons are 0.8 Å apart, and none where they meet or are far apart."], "values": {"band_gap_by_HISS_in_eV": 5.23, "excess_of_the_least_direct_gap_over_the_band_gap_by_HISS_in_eV": 0.06}, "structure": {"cell": {"a": 7.341, "c": 29.149}, "sites": [["Cs", "6c", 0, 0, 0.1422], ["Y", "3a", 0, 0, 0], ["Y", "3b", 0, 0, 0.5], ["Te", "18f", 0.0011, 0.4972, 0.9402], ["O", "6c", 0, 0, 0.261], ["O", "6c", 0, 0, 0.383], ["O", "18f", 0.0062, 0.2486, 0.9515], ["O", "18f", 0.0413, 0.5244, 0.1227]], "relaxed_in": "r²SCAN", "starting_structure": "a measured one from the Crystallography Open Database"}, "notes_on_the_results": {"notes": ["Band gap (HISS): 5.23 eV, indirect, from a point near k = (0, 0.39, 0.55) to a point near k = (0.65, −0.29, 0.49). The least direct gap is 5.29 eV, at a point near k = (0.48, −0.19, 0.17). r²SCAN's own gap is 3.85 eV, and its least direct gap is 3.90 eV. Here k is in the reciprocal axes of the conventional cell."]}, "run_times": {"this_calculation": ["HISS single point with band energies (26 atoms, 16 k-points, bands at 5 k-points): 3.4 min on 16 vCPUs (AMD EPYC)."]}}